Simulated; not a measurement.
{"material": "amorphous Sm₀.₇B₀.₃O₁.₅ on GaN", "family": "amorphous insulators on GaN and silicon carbide", "design": {"channel": "GaN", "host": "Sm", "guest": "B", "share": 0.3, "nitrogen": 0}, "what": "one periodic stack of amorphous Sm₀.₇B₀.₃O₁.₅ and GaN(0001), with two interfaces", "formula": "Ga120Sm31B13H18N120O75", "method": "Quenched from the melt with the learned potential PET-MAD, and partly relaxed in r²SCAN (our DFT code) with the channel's inner planes held. The barriers use this stack's line-up, HSE06 edges for the channel, and dielectric-dependent PBE0 edges for the vibrating glass. The channel is two mirrored halves, whose backs are capped with hydrogen and face each other across a gap.", "check_against_measurements": {"summary": "Barriers for holes were compared with 18 photoemission values from three groups, mostly of simple oxides on GaN. A change of insulator within one group's values was 0.63 eV off, against 1.03 eV for predicting no change, but among the metal oxides alone it was hardly better than predicting no change. Barriers for electrons failed the same check (1.6 eV off, no better than no change), and oxynitrides, the interface's own dipole and the other properties are unchecked.", "properties": {"barrier for holes": {"bar": "missed, with an error in a change of 0.63 eV, where 0.5 was allowed and predicting no change gives 1.03", "least_change_taken_as_resolved": "0.65 eV"}}, "failed": {"barrier for electrons": "an error in a change of 1.63 eV, against a bar of 0.50 and 1.60 for predicting no change"}}, "known_limit": "Against 12 measured cases on GaN and SiC, ten of this method's conduction edges were within about 0.8 eV, as often high as low. MgO's was about 3 eV too low, and that of an oxide of Al and Ti 1.5 eV too high. So a change in the barrier for electrons between insulators was no better than predicting none. Where our DFT code holds a lanthanide's 4f shell in the core, it uses pslibrary's PAW files with an added f projector. That projector was set by agreement with VASP, so a repeat in VASP isn't wholly independent.", "caveats": ["The learned potential treated Sm as Y. DFT has Sm with its 4f shell in the core, so the edges leave out any 4f levels.", "By our own rule, a cell is partly crystallised if its cations' strongest Bragg peak is over half a perfect crystal's. Glassy ones have 0.15 to 0.4 of it, and some lie between.", "The hybrid's gaps of these glasses can miss those of real films by about 2 eV either way. Silica's is 9.9 eV against a measured 8.9 (Afanas'ev and Stesmans, 2000), and MgO's barriers on GaN are 2.3 eV for holes and 0.1 for electrons, against a measured 1.2 and 2.8 (Supardan and colleagues, 2019)."], "quench_ps": 13.8, "partly_crystallised": false, "strongest_bragg_peak_of_the_cations": 0.224, "barriers_ev": {"electrons": 2.298, "holes": 0.664}, "r2scan_gap_at_one_k_point_ev": 1.838, "largest_force_left_ev_angstrom": 0.185, "structure_from_learned_potential": {"lattice_angstrom": [[9.567, 5.524, 0.0], [-9.567, 5.524, 0.0], [0.0, 0.0, 45.95]], "sites_fractional": [["Ga", 0.9998, 0.5, 0.6088], ["Ga", 0.1719, 0.8373, 0.6097], ["Ga", 0.0127, 0.0009, 0.6118], ["Ga", 0.1661, 0.3315, 0.615], ["Ga", 0.3373, 0.6693, 0.6045], ["Ga", 0.3429, 0.1809, 0.6079], ["Ga", 0.5093, 0.5031, 0.6118], ["Ga", 0.6731, 0.8354, 0.6124], ["Ga", 0.4989, 0.0082, 0.6128], ["Ga", 0.6683, 0.3382, 0.6094], ["Ga", 0.8399, 0.6693, 0.6107], ["Ga", 0.8356, 0.1639, 0.6112], ["N", 0.1702, 0.668, 0.5959], ["N", 0.3366, 0.0073, 0.5963], ["N", 0.1712, 0.173, 0.5966], ["N", 0.3369, 0.5002, 0.5992], ["N", 0.5046, 0.8398, 0.5982], ["N", 0.5079, 0.3428, 0.5942], ["N", 0.671, 0.6702, 0.5973], ["N", 0.8405, 0.9996, 0.5978], ["N", 0.6695, 0.1685, 0.5975], ["N", 0.8344, 0.5022, 0.5953], ["N", 0.005, 0.8342, 0.5959], ["N", 0.0028, 0.3322, 0.5974], ["Ga", 0.1658, 0.6668, 0.5531], ["Ga", 0.334, 0.0011, 0.554], ["Ga", 0.1665, 0.1673, 0.5544], ["Ga", 0.3333, 0.4973, 0.5545], ["Ga", 0.5026, 0.8362, 0.5542], ["Ga", 0.5014, 0.3347, 0.553], ["Ga", 0.6673, 0.6669, 0.5547], ["Ga", 0.8349, 0.9999, 0.5549], ["Ga", 0.6673, 0.1672, 0.5546], ["Ga", 0.8327, 0.5003, 0.5536], ["Ga", 0.0002, 0.8337, 0.554], ["Ga", 0.0006, 0.3324, 0.5547], ["N", 0.0, 0.5, 0.5402], ["N", 0.1667, 0.8333, 0.5402], ["N", 0.0, 0.0, 0.5402], ["N", 0.1667, 0.3333, 0.5402], ["N", 0.3333, 0.6667, 0.5402], ["N", 0.3333, 0.1667, 0.5402], ["N", 0.5, 0.5, 0.5402], ["N", 0.6667, 0.8333, 0.5402], ["N", 0.5, 0.0, 0.5402], ["N", 0.6667, 0.3333, 0.5402], ["N", 0.8333, 0.6667, 0.5402], ["N", 0.8333, 0.1667, 0.5402], ["Ga", 0.0, 0.5, 0.4976], ["Ga", 0.1667, 0.8333, 0.4976], ["Ga", 0.0, 0.0, 0.4976], ["Ga", 0.1667, 0.3333, 0.4976], ["Ga", 0.3333, 0.6667, 0.4976], ["Ga", 0.3333, 0.1667, 0.4976], ["Ga", 0.5, 0.5, 0.4976], ["Ga", 0.6667, 0.8333, 0.4976], ["Ga", 0.5, 0.0, 0.4976], ["Ga", 0.6667, 0.3333, 0.4976], ["Ga", 0.8333, 0.6667, 0.4976], ["Ga", 0.8333, 0.1667, 0.4976], ["N", 0.1667, 0.6667, 0.4836], ["N", 0.3333, 1.0, 0.4836], ["N", 0.1667, 0.1667, 0.4836], ["N", 0.3333, 0.5, 0.4836], ["N", 0.5, 0.8333, 0.4836], ["N", 0.5, 0.3333, 0.4836], ["N", 0.6667, 0.6667, 0.4836], ["N", 0.8333, 1.0, 0.4836], ["N", 0.6667, 0.1667, 0.4836], ["N", 0.8333, 0.5, 0.4836], ["N", 0.0, 0.8333, 0.4836], ["N", 1.0, 0.3333, 0.4836], ["Ga", 0.1667, 0.6667, 0.441], ["Ga", 0.3333, 1.0, 0.441], ["Ga", 0.1667, 0.1667, 0.441], ["Ga", 0.3333, 0.5, 0.441], ["Ga", 0.5, 0.8333, 0.441], ["Ga", 0.5, 0.3333, 0.441], ["Ga", 0.6667, 0.6667, 0.441], ["Ga", 0.8333, 1.0, 0.441], ["Ga", 0.6667, 0.1667, 0.441], ["Ga", 0.8333, 0.5, 0.441], ["Ga", 0.0, 0.8333, 0.441], ["Ga", 1.0, 0.3333, 0.441], ["N", 0.0, 0.5, 0.4271], ["N", 0.1667, 0.8333, 0.4271], ["N", 0.0, 0.0, 0.4271], ["N", 0.1667, 0.3333, 0.4271], ["N", 0.3333, 0.6667, 0.4271], ["N", 0.3333, 0.1667, 0.4271], ["N", 0.5, 0.5, 0.4271], ["N", 0.6667, 0.8333, 0.4271], ["N", 0.5, 0.0, 0.4271], ["N", 0.6667, 0.3333, 0.4271], ["N", 0.8333, 0.6667, 0.4271], ["N", 0.8333, 0.1667, 0.4271], ["Ga", 0.0, 0.5, 0.3845], ["Ga", 0.1667, 0.8333, 0.3845], ["Ga", 0.0, 0.0, 0.3845], ["Ga", 0.1667, 0.3333, 0.3845], ["Ga", 0.3333, 0.6667, 0.3845], ["Ga", 0.3333, 0.1667, 0.3845], ["Ga", 0.5, 0.5, 0.3845], ["Ga", 0.6667, 0.8333, 0.3845], ["Ga", 0.5, 0.0, 0.3845], ["Ga", 0.6667, 0.3333, 0.3845], ["Ga", 0.8333, 0.6667, 0.3845], ["Ga", 0.8333, 0.1667, 0.3845], ["N", 0.1667, 0.6667, 0.3706], ["N", 0.3333, 1.0, 0.3706], ["N", 0.1667, 0.1667, 0.3706], ["N", 0.3333, 0.5, 0.3706], ["N", 0.5, 0.8333, 0.3706], ["N", 0.5, 0.3333, 0.3706], ["N", 0.6667, 0.6667, 0.3706], ["N", 0.8333, 1.0, 0.3706], ["N", 0.6667, 0.1667, 0.3706], ["N", 0.8333, 0.5, 0.3706], ["N", 0.0, 0.8333, 0.3706], ["N", 1.0, 0.3333, 0.3706], ["H", 0.3333, 1.0, 0.3484], ["H", 0.1667, 0.1667, 0.3484], ["H", 0.3333, 0.5, 0.3484], ["H", 0.5, 0.8333, 0.3484], ["H", 0.6667, 0.6667, 0.3484], ["H", 0.6667, 0.1667, 0.3484], ["H", 0.8333, 0.5, 0.3484], ["H", 0.0, 0.8333, 0.3484], ["H", 1.0, 0.3333, 0.3484], ["Ga", 0.0027, 0.4975, 0.9961], ["Ga", 0.1679, 0.8322, 0.9999], ["Ga", 0.9907, 0.9959, 0.001], ["Ga", 0.1722, 0.328, 0.002], ["Ga", 0.331, 0.6605, 0.0013], ["Ga", 0.3331, 0.1668, 0.0011], ["Ga", 0.5046, 0.4977, 0.9998], ["Ga", 0.6668, 0.8313, 0.9988], ["Ga", 0.5013, 0.9956, 0.0083], ["Ga", 0.6596, 0.3229, 0.9995], ["Ga", 0.8387, 0.667, 0.9997], ["Ga", 0.8359, 0.1632, 0.9978], ["N", 0.1635, 0.6632, 0.0136], ["N", 0.3354, 0.0001, 0.014], ["N", 0.1633, 0.1583, 0.0151], ["N", 0.3366, 0.4959, 0.0145], ["N", 0.4985, 0.8277, 0.015], ["N", 0.499, 0.3298, 0.0149], ["N", 0.671, 0.6675, 0.0136], ["N", 0.8265, 0.998, 0.0149], ["N", 0.6699, 0.1633, 0.014], ["N", 0.8326, 0.4925, 0.0118], ["N", 0.0028, 0.8336, 0.0143], ["N", 0.0031, 0.3319, 0.0123], ["Ga", 0.1652, 0.6655, 0.0561], ["Ga", 0.3316, 0.0, 0.0574], ["Ga", 0.1658, 0.1653, 0.0571], ["Ga", 0.3342, 0.4992, 0.0568], ["Ga", 0.5004, 0.8307, 0.0576], ["Ga", 0.5001, 0.3334, 0.0567], ["Ga", 0.6677, 0.6671, 0.0561], ["Ga", 0.8322, 1.0, 0.0566], ["Ga", 0.6697, 0.1686, 0.0571], ["Ga", 0.8341, 0.4993, 0.0553], ["Ga", 1.0, 0.8333, 0.0565], ["Ga", 0.0002, 0.3338, 0.0556], ["N", 0.0, 0.5, 0.0705], ["N", 0.1667, 0.8333, 0.0705], ["N", 0.0, 0.0, 0.0705], ["N", 0.1667, 0.3333, 0.0705], ["N", 0.3333, 0.6667, 0.0705], ["N", 0.3333, 0.1667, 0.0705], ["N", 0.5, 0.5, 0.0705], ["N", 0.6667, 0.8333, 0.0705], ["N", 0.5, 0.0, 0.0705], ["N", 0.6667, 0.3333, 0.0705], ["N", 0.8333, 0.6667, 0.0705], ["N", 0.8333, 0.1667, 0.0705], ["Ga", 0.0, 0.5, 0.113], ["Ga", 0.1667, 0.8333, 0.113], ["Ga", 0.0, 0.0, 0.113], ["Ga", 0.1667, 0.3333, 0.113], ["Ga", 0.3333, 0.6667, 0.113], ["Ga", 0.3333, 0.1667, 0.113], ["Ga", 0.5, 0.5, 0.113], ["Ga", 0.6667, 0.8333, 0.113], ["Ga", 0.5, 0.0, 0.113], ["Ga", 0.6667, 0.3333, 0.113], ["Ga", 0.8333, 0.6667, 0.113], ["Ga", 0.8333, 0.1667, 0.113], ["N", 0.1667, 0.6667, 0.127], ["N", 0.3333, 1.0, 0.127], ["N", 0.1667, 0.1667, 0.127], ["N", 0.3333, 0.5, 0.127], ["N", 0.5, 0.8333, 0.127], ["N", 0.5, 0.3333, 0.127], ["N", 0.6667, 0.6667, 0.127], ["N", 0.8333, 1.0, 0.127], ["N", 0.6667, 0.1667, 0.127], ["N", 0.8333, 0.5, 0.127], ["N", 0.0, 0.8333, 0.127], ["N", 1.0, 0.3333, 0.127], ["Ga", 0.1667, 0.6667, 0.1696], ["Ga", 0.3333, 1.0, 0.1696], ["Ga", 0.1667, 0.1667, 0.1696], ["Ga", 0.3333, 0.5, 0.1696], ["Ga", 0.5, 0.8333, 0.1696], ["Ga", 0.5, 0.3333, 0.1696], ["Ga", 0.6667, 0.6667, 0.1696], ["Ga", 0.8333, 1.0, 0.1696], ["Ga", 0.6667, 0.1667, 0.1696], ["Ga", 0.8333, 0.5, 0.1696], ["Ga", 0.0, 0.8333, 0.1696], ["Ga", 1.0, 0.3333, 0.1696], ["N", 0.0, 0.5, 0.1835], ["N", 0.1667, 0.8333, 0.1835], ["N", 0.0, 0.0, 0.1835], ["N", 0.1667, 0.3333, 0.1835], ["N", 0.3333, 0.6667, 0.1835], ["N", 0.3333, 0.1667, 0.1835], ["N", 0.5, 0.5, 0.1835], ["N", 0.6667, 0.8333, 0.1835], ["N", 0.5, 0.0, 0.1835], ["N", 0.6667, 0.3333, 0.1835], ["N", 0.8333, 0.6667, 0.1835], ["N", 0.8333, 0.1667, 0.1835], ["Ga", 0.0, 0.5, 0.2261], ["Ga", 0.1667, 0.8333, 0.2261], ["Ga", 0.0, 0.0, 0.2261], ["Ga", 0.1667, 0.3333, 0.2261], ["Ga", 0.3333, 0.6667, 0.2261], ["Ga", 0.3333, 0.1667, 0.2261], ["Ga", 0.5, 0.5, 0.2261], ["Ga", 0.6667, 0.8333, 0.2261], ["Ga", 0.5, 0.0, 0.2261], ["Ga", 0.6667, 0.3333, 0.2261], ["Ga", 0.8333, 0.6667, 0.2261], ["Ga", 0.8333, 0.1667, 0.2261], ["N", 0.1667, 0.6667, 0.24], ["N", 0.3333, 1.0, 0.24], ["N", 0.1667, 0.1667, 0.24], ["N", 0.3333, 0.5, 0.24], ["N", 0.5, 0.8333, 0.24], ["N", 0.5, 0.3333, 0.24], ["N", 0.6667, 0.6667, 0.24], ["N", 0.8333, 1.0, 0.24], ["N", 0.6667, 0.1667, 0.24], ["N", 0.8333, 0.5, 0.24], ["N", 0.0, 0.8333, 0.24], ["N", 1.0, 0.3333, 0.24], ["H", 0.3333, 1.0, 0.2622], ["H", 0.1667, 0.1667, 0.2622], ["H", 0.3333, 0.5, 0.2622], ["H", 0.5, 0.8333, 0.2622], ["H", 0.6667, 0.6667, 0.2622], ["H", 0.6667, 0.1667, 0.2622], ["H", 0.8333, 0.5, 0.2622], ["H", 0.0, 0.8333, 0.2622], ["H", 1.0, 0.3333, 0.2622], ["O", 0.216, 0.5262, 0.8571], ["Sm", 0.7197, 0.9671, 0.7496], ["Sm", 0.7213, 0.2223, 0.8719], ["Sm", 0.49, 0.1516, 0.9236], ["Sm", 0.0287, 0.685, 0.6764], ["O", 0.4846, 0.0162, 0.6525], ["O", 0.1704, 0.9792, 0.8728], ["O", 0.195, 0.3887, 0.8999], ["Sm", 0.6086, 0.9597, 0.6778], ["O", 0.4267, 0.6267, 0.7758], ["O", 0.1605, 0.3203, 0.6548], ["Sm", 0.7482, 0.1896, 0.8006], ["O", 0.0209, 0.8751, 0.8131], ["O", 0.9576, 0.7006, 0.7762], ["Sm", 0.9621, 0.8531, 0.7381], ["B", 0.2787, 0.9296, 0.7274], ["Sm", 0.9479, 0.7936, 0.8595], ["O", 0.9094, 0.3071, 0.7431], ["O", 0.6662, 0.1571, 0.7538], ["Sm", 0.0293, 0.3177, 0.9336], ["O", 0.5355, 0.6045, 0.7145], ["O", 0.6386, 0.832, 0.9595], ["O", 0.3109, 0.1644, 0.9605], ["O", 0.2081, 0.2993, 0.8025], ["O", 0.9161, 0.2743, 0.8459], ["B", 0.1206, 0.5012, 0.7191], ["O", 0.0223, 0.5043, 0.7012], ["O", 0.1821, 0.2917, 0.9616], ["O", 0.141, 0.7446, 0.8106], ["O", 0.3881, 0.2296, 0.647], ["O", 0.3715, 0.4415, 0.8657], ["Sm", 0.3599, 0.5124, 0.818], ["O", 0.5788, 0.9415, 0.7906], ["Sm", 0.0515, 0.0893, 0.803], ["O", 0.4392, 0.7897, 0.8294], ["O", 0.1868, 0.1587, 0.7038], ["O", 0.768, 0.808, 0.7623], ["O", 0.3944, 0.0386, 0.7136], ["Sm", 0.4889, 0.6476, 0.9334], ["O", 0.6725, 0.4484, 0.7609], ["Sm", 0.5282, 0.2556, 0.7332], ["O", 0.8689, 0.6713, 0.96], ["Sm", 0.8289, 0.3322, 0.6728], ["B", 0.2629, 0.4647, 0.8756], ["B", 0.9533, 0.1954, 0.8636], ["O", 0.4988, 0.3308, 0.6909], ["O", 0.8576, 0.6822, 0.6503], ["O", 0.8451, 0.1688, 0.9578], ["O", 0.3849, 0.6463, 0.6856], ["Sm", 0.0134, 0.8685, 0.937], ["O", 0.6297, 0.8086, 0.8972], ["O", 0.7001, 0.3657, 0.9004], ["Sm", 0.0435, 0.5226, 0.8312], ["Sm", 0.201, 0.6947, 0.9329], ["O", 0.7396, 0.3269, 0.7151], ["O", 0.6705, 0.8319, 0.6525], ["O", 0.659, 0.3084, 0.8353], ["B", 0.2137, 0.1756, 0.734], ["O", 0.528, 0.4843, 0.6521], ["O", 0.9441, 0.9786, 0.9626], ["O", 0.6389, 0.5983, 0.9066], ["O", 0.0279, 0.4943, 0.9551], ["Sm", 0.2263, 0.2029, 0.8809], ["Sm", 0.334, 0.4099, 0.6878], ["B", 0.2142, 0.195, 0.9492], ["Sm", 0.3076, 0.7378, 0.7791], ["O", 0.3308, 0.6538, 0.9623], ["O", 0.542, 0.8254, 0.7189], ["O", 0.3405, 0.2813, 0.7428], ["O", 0.0869, 0.7696, 0.8985], ["O", 0.9792, 0.5037, 0.6475], ["O", 0.0595, 0.0111, 0.6506], ["Sm", 0.4764, 0.8593, 0.8778], ["Sm", 0.7483, 0.4955, 0.8071], ["O", 0.8904, 0.5887, 0.8453], ["O", 0.6229, 0.0217, 0.84], ["O", 0.33, 0.9327, 0.9006], ["O", 0.8243, 0.1483, 0.652], ["O", 0.9058, 0.1816, 0.8928], ["Sm", 0.5891, 0.4531, 0.8663], ["Sm", 0.8979, 0.5085, 0.7446], ["O", 0.1903, 0.8379, 0.649], ["O", 0.1071, 0.0873, 0.753], ["O", 0.1552, 0.8695, 0.7102], ["O", 0.6098, 0.0548, 0.9058], ["B", 0.5484, 0.914, 0.8194], ["O", 0.3501, 0.6856, 0.9051], ["Sm", 0.7261, 0.7014, 0.6815], ["O", 0.2794, 0.8925, 0.7549], ["B", 0.773, 0.2273, 0.7309], ["O", 0.4328, 0.2521, 0.8914], ["O", 0.1827, 0.8474, 0.9602], ["O", 0.6492, 0.3432, 0.6502], ["B", 0.4795, 0.6916, 0.7069], ["O", 0.1455, 0.5774, 0.7447], ["B", 0.2018, 0.8973, 0.8895], ["Sm", 0.2829, 0.0362, 0.6726], ["O", 0.8557, 0.837, 0.9036], ["O", 0.0232, 0.131, 0.8535], ["O", 0.8932, 0.1235, 0.7853], ["B", 0.523, 0.3459, 0.6603], ["O", 0.7659, 0.1223, 0.7092], ["O", 0.8544, 0.9149, 0.7051], ["O", 0.8906, 0.4168, 0.794], ["O", 0.1816, 0.5274, 0.799], ["B", 0.7116, 0.7387, 0.8908], ["Sm", 0.5907, 0.5994, 0.7621], ["Sm", 0.7747, 0.9843, 0.9275], ["O", 0.6195, 0.2866, 0.9606], ["B", 0.0444, 0.7748, 0.7994], ["O", 0.8689, 0.6579, 0.712], ["Sm", 0.9901, 0.1127, 0.6793], ["Sm", 0.1018, 0.361, 0.7671], ["O", 0.1699, 0.4092, 0.7176], ["Sm", 0.7035, 0.4917, 0.9381], ["O", 0.5646, 0.5137, 0.8152], ["O", 0.7222, 0.7062, 0.8615], ["O", 0.5284, 0.5024, 0.9606], ["O", 0.1456, 0.1286, 0.9243]]}, "structure_after_r2scan": {"lattice_angstrom": [[9.567, 5.524, 0.0], [-9.567, 5.524, 0.0], [0.0, 0.0, 45.95]], "sites_fractional": [["Ga", 0.9982, 0.4983, 0.6081], ["Ga", 0.1704, 0.8356, 0.6087], ["Ga", 0.0093, 0.999, 0.6119], ["Ga", 0.1618, 0.329, 0.6139], ["Ga", 0.3356, 0.6689, 0.6049], ["Ga", 0.3401, 0.181, 0.6068], ["Ga", 0.5076, 0.5026, 0.6116], ["Ga", 0.6725, 0.837, 0.6132], ["Ga", 0.4991, 0.0096, 0.6116], ["Ga", 0.6666, 0.3379, 0.6078], ["Ga", 0.8376, 0.6681, 0.6104], ["Ga", 0.8353, 0.1633, 0.6101], ["N", 0.1689, 0.6666, 0.5954], ["N", 0.335, 0.0076, 0.5958], ["N", 0.1678, 0.1703, 0.5961], ["N", 0.3353, 0.4996, 0.599], ["N", 0.5033, 0.8395, 0.5983], ["N", 0.506, 0.343, 0.5936], ["N", 0.669, 0.6707, 0.5975], ["N", 0.8389, 0.9981, 0.5973], ["N", 0.6694, 0.1693, 0.5966], ["N", 0.8333, 0.5023, 0.5948], ["N", 0.0032, 0.8331, 0.5957], ["N", 0.0012, 0.3317, 0.5963], ["Ga", 0.1658, 0.6666, 0.5531], ["Ga", 0.3338, 0.0011, 0.5538], ["Ga", 0.1655, 0.1667, 0.5543], ["Ga", 0.3332, 0.4973, 0.5547], ["Ga", 0.5027, 0.8361, 0.5544], ["Ga", 0.5011, 0.3349, 0.5526], ["Ga", 0.6672, 0.6673, 0.555], ["Ga", 0.8346, 0.9994, 0.5549], ["Ga", 0.6674, 0.1671, 0.5543], ["Ga", 0.8329, 0.5008, 0.5534], ["Ga", 0.9998, 0.8336, 0.5541], ["Ga", 0.0004, 0.3324, 0.5544], ["N", 0.0, 0.5, 0.5402], ["N", 0.1667, 0.8333, 0.5402], ["N", 0.0, 0.0, 0.5402], ["N", 0.1667, 0.3333, 0.5402], ["N", 0.3333, 0.6667, 0.5402], ["N", 0.3333, 0.1667, 0.5402], ["N", 0.5, 0.5, 0.5402], ["N", 0.6667, 0.8333, 0.5402], ["N", 0.5, 0.0, 0.5402], ["N", 0.6667, 0.3333, 0.5402], ["N", 0.8333, 0.6667, 0.5402], ["N", 0.8333, 0.1667, 0.5402], ["Ga", 0.0, 0.5, 0.4976], ["Ga", 0.1667, 0.8333, 0.4976], ["Ga", 0.0, 0.0, 0.4976], ["Ga", 0.1667, 0.3333, 0.4976], ["Ga", 0.3333, 0.6667, 0.4976], ["Ga", 0.3333, 0.1667, 0.4976], ["Ga", 0.5, 0.5, 0.4976], ["Ga", 0.6667, 0.8333, 0.4976], ["Ga", 0.5, 0.0, 0.4976], ["Ga", 0.6667, 0.3333, 0.4976], ["Ga", 0.8333, 0.6667, 0.4976], ["Ga", 0.8333, 0.1667, 0.4976], ["N", 0.1667, 0.6667, 0.4836], ["N", 0.3333, 1.0, 0.4836], ["N", 0.1667, 0.1667, 0.4836], ["N", 0.3333, 0.5, 0.4836], ["N", 0.5, 0.8333, 0.4836], ["N", 0.5, 0.3333, 0.4836], ["N", 0.6667, 0.6667, 0.4836], ["N", 0.8333, 1.0, 0.4836], ["N", 0.6667, 0.1667, 0.4836], ["N", 0.8333, 0.5, 0.4836], ["N", 0.0, 0.8333, 0.4836], ["N", 1.0, 0.3333, 0.4836], ["Ga", 0.1667, 0.6667, 0.441], ["Ga", 0.3333, 1.0, 0.441], ["Ga", 0.1667, 0.1667, 0.441], ["Ga", 0.3333, 0.5, 0.441], ["Ga", 0.5, 0.8333, 0.441], ["Ga", 0.5, 0.3333, 0.441], ["Ga", 0.6667, 0.6667, 0.441], ["Ga", 0.8333, 1.0, 0.441], ["Ga", 0.6667, 0.1667, 0.441], ["Ga", 0.8333, 0.5, 0.441], ["Ga", 0.0, 0.8333, 0.441], ["Ga", 1.0, 0.3333, 0.441], ["N", 0.0, 0.5, 0.4271], ["N", 0.1667, 0.8333, 0.4271], ["N", 0.0, 0.0, 0.4271], ["N", 0.1667, 0.3333, 0.4271], ["N", 0.3333, 0.6667, 0.4271], ["N", 0.3333, 0.1667, 0.4271], ["N", 0.5, 0.5, 0.4271], ["N", 0.6667, 0.8333, 0.4271], ["N", 0.5, 0.0, 0.4271], ["N", 0.6667, 0.3333, 0.4271], ["N", 0.8333, 0.6667, 0.4271], ["N", 0.8333, 0.1667, 0.4271], ["Ga", 0.0, 0.5, 0.3845], ["Ga", 0.1667, 0.8333, 0.3845], ["Ga", 0.0, 0.0, 0.3845], ["Ga", 0.1667, 0.3333, 0.3845], ["Ga", 0.3333, 0.6667, 0.3845], ["Ga", 0.3333, 0.1667, 0.3845], ["Ga", 0.5, 0.5, 0.3845], ["Ga", 0.6667, 0.8333, 0.3845], ["Ga", 0.5, 0.0, 0.3845], ["Ga", 0.6667, 0.3333, 0.3845], ["Ga", 0.8333, 0.6667, 0.3845], ["Ga", 0.8333, 0.1667, 0.3845], ["N", 0.1667, 0.6667, 0.3706], ["N", 0.3333, 1.0, 0.3706], ["N", 0.1667, 0.1667, 0.3706], ["N", 0.3333, 0.5, 0.3706], ["N", 0.5, 0.8333, 0.3706], ["N", 0.5, 0.3333, 0.3706], ["N", 0.6667, 0.6667, 0.3706], ["N", 0.8333, 1.0, 0.3706], ["N", 0.6667, 0.1667, 0.3706], ["N", 0.8333, 0.5, 0.3706], ["N", 0.0, 0.8333, 0.3706], ["N", 1.0, 0.3333, 0.3706], ["H", 0.3333, 1.0, 0.3484], ["H", 0.1667, 0.1667, 0.3484], ["H", 0.3333, 0.5, 0.3484], ["H", 0.5, 0.8333, 0.3484], ["H", 0.6667, 0.6667, 0.3484], ["H", 0.6667, 0.1667, 0.3484], ["H", 0.8333, 0.5, 0.3484], ["H", 0.0, 0.8333, 0.3484], ["H", 1.0, 0.3333, 0.3484], ["Ga", 0.9966, 0.4977, 0.9972], ["Ga", 0.1678, 0.835, 0.999], ["Ga", 0.9886, 0.9991, 0.0016], ["Ga", 0.17, 0.3292, 0.003], ["Ga", 0.3288, 0.6617, 0.9995], ["Ga", 0.3293, 0.1678, 0.0033], ["Ga", 0.504, 0.4967, 0.9997], ["Ga", 0.6614, 0.8271, 0.9992], ["Ga", 0.5001, 0.997, 0.0083], ["Ga", 0.6543, 0.3194, 0.9995], ["Ga", 0.8376, 0.67, 0.9998], ["Ga", 0.831, 0.1623, 0.9998], ["N", 0.1618, 0.6647, 0.013], ["N", 0.3336, 0.0005, 0.0144], ["N", 0.1599, 0.16, 0.0164], ["N", 0.3363, 0.499, 0.014], ["N", 0.494, 0.8273, 0.0147], ["N", 0.4972, 0.3298, 0.0156], ["N", 0.6692, 0.6658, 0.014], ["N", 0.8218, 0.9952, 0.0155], ["N", 0.6669, 0.1637, 0.0153], ["N", 0.8272, 0.4926, 0.0119], ["N", 0.0033, 0.8368, 0.0141], ["N", 0.001, 0.3332, 0.0129], ["Ga", 0.1654, 0.666, 0.0556], ["Ga", 0.3314, 0.9996, 0.0575], ["Ga", 0.1651, 0.1655, 0.0578], ["Ga", 0.3346, 0.5002, 0.0564], ["Ga", 0.4997, 0.8305, 0.0573], ["Ga", 0.5005, 0.334, 0.0571], ["Ga", 0.6675, 0.6667, 0.0561], ["Ga", 0.8315, 0.9993, 0.0569], ["Ga", 0.6688, 0.1684, 0.0576], ["Ga", 0.8328, 0.4992, 0.0552], ["Ga", 0.0004, 0.8338, 0.0563], ["Ga", 0.0001, 0.334, 0.0559], ["N", 0.0, 0.5, 0.0705], ["N", 0.1667, 0.8333, 0.0705], ["N", 0.0, 0.0, 0.0705], ["N", 0.1667, 0.3333, 0.0705], ["N", 0.3333, 0.6667, 0.0705], ["N", 0.3333, 0.1667, 0.0705], ["N", 0.5, 0.5, 0.0705], ["N", 0.6667, 0.8333, 0.0705], ["N", 0.5, 0.0, 0.0705], ["N", 0.6667, 0.3333, 0.0705], ["N", 0.8333, 0.6667, 0.0705], ["N", 0.8333, 0.1667, 0.0705], ["Ga", 0.0, 0.5, 0.113], ["Ga", 0.1667, 0.8333, 0.113], ["Ga", 0.0, 0.0, 0.113], ["Ga", 0.1667, 0.3333, 0.113], ["Ga", 0.3333, 0.6667, 0.113], ["Ga", 0.3333, 0.1667, 0.113], ["Ga", 0.5, 0.5, 0.113], ["Ga", 0.6667, 0.8333, 0.113], ["Ga", 0.5, 0.0, 0.113], ["Ga", 0.6667, 0.3333, 0.113], ["Ga", 0.8333, 0.6667, 0.113], ["Ga", 0.8333, 0.1667, 0.113], ["N", 0.1667, 0.6667, 0.127], ["N", 0.3333, 1.0, 0.127], ["N", 0.1667, 0.1667, 0.127], ["N", 0.3333, 0.5, 0.127], ["N", 0.5, 0.8333, 0.127], ["N", 0.5, 0.3333, 0.127], ["N", 0.6667, 0.6667, 0.127], ["N", 0.8333, 1.0, 0.127], ["N", 0.6667, 0.1667, 0.127], ["N", 0.8333, 0.5, 0.127], ["N", 0.0, 0.8333, 0.127], ["N", 1.0, 0.3333, 0.127], ["Ga", 0.1667, 0.6667, 0.1696], ["Ga", 0.3333, 1.0, 0.1696], ["Ga", 0.1667, 0.1667, 0.1696], ["Ga", 0.3333, 0.5, 0.1696], ["Ga", 0.5, 0.8333, 0.1696], ["Ga", 0.5, 0.3333, 0.1696], ["Ga", 0.6667, 0.6667, 0.1696], ["Ga", 0.8333, 1.0, 0.1696], ["Ga", 0.6667, 0.1667, 0.1696], ["Ga", 0.8333, 0.5, 0.1696], ["Ga", 0.0, 0.8333, 0.1696], ["Ga", 1.0, 0.3333, 0.1696], ["N", 0.0, 0.5, 0.1835], ["N", 0.1667, 0.8333, 0.1835], ["N", 0.0, 0.0, 0.1835], ["N", 0.1667, 0.3333, 0.1835], ["N", 0.3333, 0.6667, 0.1835], ["N", 0.3333, 0.1667, 0.1835], ["N", 0.5, 0.5, 0.1835], ["N", 0.6667, 0.8333, 0.1835], ["N", 0.5, 0.0, 0.1835], ["N", 0.6667, 0.3333, 0.1835], ["N", 0.8333, 0.6667, 0.1835], ["N", 0.8333, 0.1667, 0.1835], ["Ga", 0.0, 0.5, 0.2261], ["Ga", 0.1667, 0.8333, 0.2261], ["Ga", 0.0, 0.0, 0.2261], ["Ga", 0.1667, 0.3333, 0.2261], ["Ga", 0.3333, 0.6667, 0.2261], ["Ga", 0.3333, 0.1667, 0.2261], ["Ga", 0.5, 0.5, 0.2261], ["Ga", 0.6667, 0.8333, 0.2261], ["Ga", 0.5, 0.0, 0.2261], ["Ga", 0.6667, 0.3333, 0.2261], ["Ga", 0.8333, 0.6667, 0.2261], ["Ga", 0.8333, 0.1667, 0.2261], ["N", 0.1667, 0.6667, 0.24], ["N", 0.3333, 1.0, 0.24], ["N", 0.1667, 0.1667, 0.24], ["N", 0.3333, 0.5, 0.24], ["N", 0.5, 0.8333, 0.24], ["N", 0.5, 0.3333, 0.24], ["N", 0.6667, 0.6667, 0.24], ["N", 0.8333, 1.0, 0.24], ["N", 0.6667, 0.1667, 0.24], ["N", 0.8333, 0.5, 0.24], ["N", 0.0, 0.8333, 0.24], ["N", 1.0, 0.3333, 0.24], ["H", 0.3333, 1.0, 0.2622], ["H", 0.1667, 0.1667, 0.2622], ["H", 0.3333, 0.5, 0.2622], ["H", 0.5, 0.8333, 0.2622], ["H", 0.6667, 0.6667, 0.2622], ["H", 0.6667, 0.1667, 0.2622], ["H", 0.8333, 0.5, 0.2622], ["H", 0.0, 0.8333, 0.2622], ["H", 1.0, 0.3333, 0.2622], ["O", 0.1732, 0.4691, 0.8616], ["Sm", 0.7215, 0.9545, 0.7507], ["Sm", 0.7025, 0.2249, 0.8742], ["Sm", 0.4447, 0.1213, 0.9289], ["Sm", 0.0245, 0.6784, 0.6762], ["O", 0.4842, 0.0276, 0.6508], ["O", 0.1779, 0.9944, 0.8749], ["O", 0.2162, 0.4056, 0.9095], ["Sm", 0.5654, 0.9347, 0.6809], ["O", 0.3713, 0.5734, 0.7737], ["O", 0.1488, 0.3124, 0.6531], ["Sm", 0.7325, 0.1818, 0.8014], ["O", 0.0191, 0.8769, 0.8102], ["O", 0.9676, 0.6916, 0.7776], ["Sm", 0.9653, 0.8466, 0.7418], ["B", 0.2753, 0.923, 0.7263], ["Sm", 0.9427, 0.8169, 0.8586], ["O", 0.9079, 0.2864, 0.7443], ["O", 0.6591, 0.1413, 0.7534], ["Sm", 0.0127, 0.3145, 0.935], ["O", 0.5047, 0.5885, 0.7116], ["O", 0.6224, 0.8082, 0.9606], ["O", 0.3005, 0.1634, 0.9636], ["O", 0.2153, 0.3003, 0.8074], ["O", 0.8915, 0.2512, 0.846], ["B", 0.1152, 0.4972, 0.7173], ["O", 0.0088, 0.4887, 0.7008], ["O", 0.1758, 0.2933, 0.9632], ["O", 0.1436, 0.7515, 0.8147], ["O", 0.3794, 0.2358, 0.6456], ["O", 0.3948, 0.4876, 0.8744], ["Sm", 0.3499, 0.5191, 0.8242], ["O", 0.5483, 0.9162, 0.7899], ["Sm", 0.0421, 0.091, 0.8064], ["O", 0.4233, 0.7689, 0.8295], ["O", 0.1827, 0.1492, 0.7041], ["O", 0.7509, 0.773, 0.7641], ["O", 0.3983, 0.0069, 0.7106], ["Sm", 0.4655, 0.6078, 0.9311], ["O", 0.6529, 0.4299, 0.7598], ["Sm", 0.5167, 0.233, 0.7341], ["O", 0.8769, 0.686, 0.9607], ["Sm", 0.8135, 0.3187, 0.6717], ["B", 0.2673, 0.5038, 0.885], ["B", 0.9384, 0.1867, 0.8652], ["O", 0.4961, 0.3152, 0.6897], ["O", 0.8498, 0.6749, 0.6499], ["O", 0.8243, 0.1672, 0.9605], ["O", 0.3939, 0.6877, 0.6838], ["Sm", 0.014, 0.8858, 0.936], ["O", 0.6059, 0.7953, 0.9001], ["O", 0.7625, 0.4154, 0.8975], ["Sm", 0.0219, 0.5107, 0.8349], ["Sm", 0.1777, 0.6837, 0.9312], ["O", 0.7341, 0.3122, 0.7163], ["O", 0.6696, 0.8371, 0.6532], ["O", 0.651, 0.3153, 0.8359], ["B", 0.2044, 0.1804, 0.7339], ["O", 0.5268, 0.4834, 0.652], ["O", 0.9481, 0.0001, 0.9632], ["O", 0.6616, 0.6139, 0.9089], ["O", 0.0024, 0.495, 0.9562], ["Sm", 0.2417, 0.238, 0.881], ["Sm", 0.326, 0.3913, 0.6856], ["B", 0.2114, 0.2009, 0.9508], ["Sm", 0.2974, 0.7369, 0.7785], ["O", 0.3188, 0.6508, 0.9601], ["O", 0.515, 0.8005, 0.7271], ["O", 0.3301, 0.2941, 0.7418], ["O", 0.0693, 0.7686, 0.8958], ["O", 0.9763, 0.4958, 0.6465], ["O", 0.0473, 0.0015, 0.6509], ["Sm", 0.4674, 0.8562, 0.8774], ["Sm", 0.7435, 0.511, 0.8049], ["O", 0.8734, 0.604, 0.8452], ["O", 0.5961, 0.0062, 0.839], ["O", 0.3123, 0.9097, 0.9005], ["O", 0.8233, 0.1446, 0.65], ["O", 0.8966, 0.1832, 0.8944], ["Sm", 0.6112, 0.479, 0.8661], ["Sm", 0.8929, 0.4925, 0.7458], ["O", 0.192, 0.8325, 0.6476], ["O", 0.0977, 0.1054, 0.7535], ["O", 0.1527, 0.8659, 0.7098], ["O", 0.591, 0.0481, 0.9088], ["B", 0.5272, 0.8965, 0.8189], ["O", 0.3115, 0.6447, 0.8971], ["Sm", 0.7166, 0.694, 0.6828], ["O", 0.2711, 0.9117, 0.7554], ["B", 0.7708, 0.2129, 0.7312], ["O", 0.4558, 0.2626, 0.8947], ["O", 0.1955, 0.8595, 0.959], ["O", 0.6415, 0.3405, 0.6479], ["B", 0.4609, 0.6879, 0.7083], ["O", 0.1455, 0.5793, 0.7422], ["B", 0.1907, 0.894, 0.8888], ["Sm", 0.2803, 0.0342, 0.6712], ["O", 0.848, 0.859, 0.9039], ["O", 0.0126, 0.1229, 0.8571], ["O", 0.8601, 0.0856, 0.7894], ["B", 0.5189, 0.3419, 0.659], ["O", 0.7588, 0.1098, 0.7083], ["O", 0.8435, 0.9054, 0.7092], ["O", 0.874, 0.4108, 0.7952], ["O", 0.1611, 0.5238, 0.8012], ["B", 0.7072, 0.748, 0.8929], ["Sm", 0.555, 0.5707, 0.76], ["Sm", 0.7513, 0.9798, 0.9298], ["O", 0.6106, 0.2707, 0.9611], ["B", 0.0478, 0.7734, 0.8009], ["O", 0.8649, 0.6523, 0.713], ["Sm", 0.9681, 0.1023, 0.6806], ["Sm", 0.1459, 0.3759, 0.7657], ["O", 0.1715, 0.4129, 0.7146], ["Sm", 0.7208, 0.4873, 0.9386], ["O", 0.5508, 0.5142, 0.8167], ["O", 0.7123, 0.7256, 0.8626], ["O", 0.5249, 0.4857, 0.961], ["O", 0.1594, 0.14, 0.9245]]}, "definitions": "The barrier for holes is the channel's valence edge less the insulator's, and that for electrons is the insulator's conduction edge less the channel's. By our own rule, the glass's valence edge passes over one filled level for every 20 anions, which in oxides usually puts it 0.2 to 0.7 eV under the highest, and with nitrogen can put it further. Its conduction edge passes over up to as many empty levels that are spread over fewer than ten atoms.", "run_times": ["r²SCAN and HSE06 on the channel's crystal in our DFT code (4 atoms): 11 s on 16 vCPUs (Intel Xeon).", "melt, quench and vibrations of the glass with PET-MAD, 6 runs (100 atoms): 1,105 to 3,260 s each on 4 vCPUs (AMD EPYC, Intel Xeon).", "r²SCAN relaxation of the glass in our DFT code, 6 runs (100 atoms): 294 to 645 s each on 16 vCPUs (AMD EPYC, Intel Xeon).", "levels of the glass in our DFT code, once with HSE06 and twice with dielectric-dependent PBE0, 6 runs (100 atoms): 169 to 279 s each on 16 vCPUs (AMD EPYC, Intel Xeon).", "melt and quench of the insulator on the channel with PET-MAD, 10 runs (287 atoms): 917 to 2,361 s each on 16 vCPUs (AMD EPYC, Intel Xeon).", "r²SCAN relaxation of the stack in our DFT code, 10 runs (377 atoms): 479 to 1,450 s each on 16 vCPUs (AMD EPYC, Intel Xeon)."]}